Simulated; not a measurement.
{"formula": "La3Ru2", "space_group": "R-3c", "property": "optical response and colour of a metal", "method": {"name": "r²SCAN", "program": "dft", "known_error": "In our tests on 21 metals, its reflectance near 633 nm missed the measured one by 4 percentage points in the median, but by 19 to 28 in copper, TiN and AuAl₂, and in an earlier test by 38 in VN."}, "notes": ["The spectrum is that of independent particles, without local fields or spin–orbit coupling. The free electrons' damping isn't calculated, but taken as 0.1 eV. The transitions between bands are smeared by 0.1 eV, and their lifetimes, which would smooth peaks and dips, are left out.", "A reflectance is a flat surface's at normal incidence, and the colour is that of its mirror reflection in daylight. They and ε are means over polarisations. The film is free-standing and has that mean ε, and the sunlight is AM1.5G. The sphere is far smaller than the wavelength, and a value for a range is a mean over photon energy. The dip is the lowest clear local minimum from 390 to 750 nm, and its place is only rough.", "r²SCAN misplaces the f levels of La, so the transitions from or to them are unreliable.", "The lowest plasmon is taken as the first energy at which ε₁ rises through zero with an ε₂ under 2, or under 5 if that zero is sharp. The strongest peak of energy loss can lie far higher. Over 8 eV ε₁ often grazes zero, so the plasmon can be many eV wide, and another zero could have counted. Its energy hasn't been tested against measurement."], "caution": "The crystal's structure or ground state is in some doubt; see the notes after the results.", "values": {"unscreened_plasma_energy_of_free_electrons_eV": 2.83, "least_unscreened_plasma_energy_over_polarisations_eV": 2.63, "polarisation_of_plasmon_and_onset": "along c", "lowest_plasmon_eV": 9.65, "interband_onset_eV": null, "reflectance_percent": {"450 nm": 54, "550 nm": 54, "633 nm": 53, "650 nm": 53}, "permittivity_at_633_nm": {"ε1": 5.0, "ε2": 23}, "dip_in_reflectance": {"wavelength_nm": 610, "reflectance_percent": 53}, "interband_ε2": {"0.5 eV": 39, "0.75 eV": 34, "1 eV": 29, "1.25 eV": 24, "1.5 eV": 26, "2 eV": 23, "3 eV": 19, "5 eV": 7.1}, "colour_CIELAB": {"L*": 78, "a*": -1, "b*": -1, "C*": 1}, "sunlight_absorbed_by_an_opaque_piece_percent": 45, "daylight_through_a_10_nm_film_percent": 19, "width_of_hyperbolic_range_eV": 0.0, "absorption_of_a_small_sphere_in_water_um2_per_um3": {"400 to 700 nm": 11, "700 to 1350 nm": 4.4}, "mean_interband_ε2_from_800_to_2500_nm": 30}, "structure": {"cell": {"a": 7.264, "c": 18.751}, "sites": [["La", "18e", 0.3266, 0, 0.25], ["Ru", "12c", 0, 0, 0.1681]], "relaxed_in": "r²SCAN", "starting_structure": "a calculated one from the Alexandria database"}, "ground_state": {"method": "r²SCAN", "program": "dft", "energy_above_hull_meV_per_atom": 87, "magnetic_order": "none"}, "notes_on_the_results": {"notes": ["The free electrons' plasma energy is 2.83 eV (2.6 across c and 3.2 along c). The plasmon is given for light polarised along c, where the crystal conducts best. That polarisation's ε₁ first rises through zero at 0.70 eV, but with an ε₂ of 23 that is too damped to count as a plasmon. The lowest zero that is sharp, or has little loss, is the plasmon at 9.65 eV.", "For light polarised along c, the ε₂ of the transitions between bands is already over 1 at 0.3 eV, the lowest energy that is looked at, so no onset is given. A clear window, in which it stays under 1 just above the plasmon, is looked for only where the plasmon lies under 5 eV.", "At 633 nm, depending on the polarisation, it reflects 50% across c and 58% along c, a contrast of 8 points.", "The absorption of a small sphere of it in water has no strong, clear peak between 0.5 and 5 eV, but rises to 74 μm² per μm³ by 5 eV. The sphere's plasmon needs ε₁ near −3.5 and a small ε₂.", "From 2.18 eV to 2.87 eV, ε₁ is negative for one polarisation and positive for another, and that is the widest of several such stretches. But to count as hyperbolic it has to be larger in size than ε₂ in both, and no such range is 0.05 eV wide. Within that stretch it comes nearest at 2.51 eV, where ε is 2.9 + 23i across c and −2.8 + 22i along c.", "The remaining notes are on the crystal's structure and ground state.", "Another structure of this formula, one built by analogy in space group P6_3/m, lies 21 meV per atom below the crystal."]}, "run_times": {"this_property": ["r²SCAN single point with independent-particle optics (10 atoms, 6×6×6 k-mesh, 236 bands, k·p interpolation between the k-points): 3.4 min on 4 vCPUs (Intel Xeon)."]}}